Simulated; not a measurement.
{"formula": "C7H6Cl2N2O", "space_group": "P2_1/c", "property": "electric field gradients and quadrupole couplings", "method": {"name": "r²SCAN+rVV10", "program": "dft", "known_error": "In our tests on 74 crystals, 83 quadrupole couplings of various elements lay typically 10% from the measured ones, and within 25% four times in five, though small ones can be far off."}, "notes": ["The gradients are for atoms at rest. Vzz is the tensor's principal value of largest size. A coupling is the size of eQVzz/h, for the isotope's tabulated quadrupole moment Q (Stone, IAEA, INDC(NDS)-0833, 2021). A site's number counts its element's sites in the structure's order.", "Our tests had no ²H, and no ¹⁴N in a molecule. Where water or a CH₃, NH₃ or NH₄ group turns, a measured coupling is an average, and can be far smaller.", "The remaining notes are on the crystal's structure and ground state.", "In a crystal of molecules, the gap in r²SCAN+rVV10 was typically 35 to 45% narrower than by G₀W₀ in our tests."], "caution": "Some of these results are doubtful; see the notes after them.", "structure": {"cell": {"a": 7.483, "b": 14.273, "c": 8.926, "beta": 121.81}, "sites": [["C", "4e", 0.003, 0.1511, 0.1159], ["C", "4e", 0.0406, 0.5077, 0.2591], ["C", "4e", 0.0766, 0.0643, 0.1979], ["C", "4e", 0.1295, 0.2091, 0.0645], ["C", "4e", 0.1956, 0.6789, 0.4226], ["C", "4e", 0.24, 0.5367, 0.3044], ["C", "4e", 0.3196, 0.6223, 0.3871], ["H", "4e", 0.0225, 0.5589, 0.805], ["H", "4e", 0.2137, 0.2047, 0.7747], ["H", "4e", 0.2705, 0.1475, 0.5022], ["H", "4e", 0.3324, 0.0089, 0.7739], ["H", "4e", 0.4754, 0.645, 0.4228], ["H", "4e", 0.4897, 0.1812, 0.6774], ["O", "4e", 0.1349, 0.1899, 0.9322], ["N", "4e", 0.2308, 0.2187, 0.6709], ["N", "4e", 0.3449, 0.1538, 0.6355], ["Cl", "4e", 0.2924, 0.7122, 0.0193], ["Cl", "4e", 0.3236, 0.0258, 0.2514]], "relaxed_in": "r²SCAN+rVV10", "starting_structure": "a measured one from the Crystallography Open Database"}, "values": {"sites": {"C1": {"Vzz_1e21_V_per_m2": 1.23, "asymmetry": 0.33}, "C2": {"Vzz_1e21_V_per_m2": 2.7, "asymmetry": 0.34}, "C3": {"Vzz_1e21_V_per_m2": -3.26, "asymmetry": 0.74}, "C4": {"Vzz_1e21_V_per_m2": 3.06, "asymmetry": 0.26}, "C5": {"Vzz_1e21_V_per_m2": -3.27, "asymmetry": 0.81}, "C6": {"Vzz_1e21_V_per_m2": 3.36, "asymmetry": 0.13}, "C7": {"Vzz_1e21_V_per_m2": 2.51, "asymmetry": 0.33}, "H1": {"Vzz_1e21_V_per_m2": 2.87, "asymmetry": 0.08, "isotope": "2H", "quadrupole_coupling_size_MHz": 0.199, "highest_NQR_line_MHz": 0.153}, "H2": {"Vzz_1e21_V_per_m2": 3.01, "asymmetry": 0.23, "isotope": "2H", "quadrupole_coupling_size_MHz": 0.208, "highest_NQR_line_MHz": 0.168}, "H3": {"Vzz_1e21_V_per_m2": 3.53, "asymmetry": 0.18, "isotope": "2H", "quadrupole_coupling_size_MHz": 0.244, "highest_NQR_line_MHz": 0.194}, "H4": {"Vzz_1e21_V_per_m2": 2.75, "asymmetry": 0.05, "isotope": "2H", "quadrupole_coupling_size_MHz": 0.19, "highest_NQR_line_MHz": 0.145}, "H5": {"Vzz_1e21_V_per_m2": 2.81, "asymmetry": 0.07, "isotope": "2H", "quadrupole_coupling_size_MHz": 0.194, "highest_NQR_line_MHz": 0.149}, "H6": {"Vzz_1e21_V_per_m2": 3.5, "asymmetry": 0.17, "isotope": "2H", "quadrupole_coupling_size_MHz": 0.242, "highest_NQR_line_MHz": 0.191}, "O": {"Vzz_1e21_V_per_m2": -14.1, "asymmetry": 0.41, "isotope": "17O", "quadrupole_coupling_size_MHz": 8.73, "highest_NQR_line_MHz": 2.54}, "N1": {"Vzz_1e21_V_per_m2": -8.93, "asymmetry": 0.79, "isotope": "14N", "quadrupole_coupling_size_MHz": 4.41, "highest_NQR_line_MHz": 4.18}, "N2": {"Vzz_1e21_V_per_m2": -11.8, "asymmetry": 0.73, "isotope": "14N", "quadrupole_coupling_size_MHz": 5.84, "highest_NQR_line_MHz": 5.44}, "Cl1": {"Vzz_1e21_V_per_m2": 35.0, "asymmetry": 0.14, "Vzz_axis": "towards a neighbouring C", "isotope": "35Cl", "quadrupole_coupling_size_MHz": 69.2, "highest_NQR_line_MHz": 34.7}, "Cl2": {"Vzz_1e21_V_per_m2": 35.5, "asymmetry": 0.13, "Vzz_axis": "towards a neighbouring C", "isotope": "35Cl", "quadrupole_coupling_size_MHz": 70.1, "highest_NQR_line_MHz": 35.2}}}, "ground_state": {"method": "r²SCAN+rVV10", "program": "dft", "energy_above_hull_meV_per_atom": 325, "magnetic_order": "none"}, "notes_on_the_results": {"notes": ["By Löwdin's projections, Cl1's p orbital along the axis of Vzz holds 1.27 electrons, and the two across it 1.93 each on average; Cl2's p orbital along the axis of Vzz holds 1.27 electrons, and the two across it 1.94 each on average. These counts move charge from anions to cations, so they compare only between sites with like neighbours, and to about 0.03 electron. In our tests such counts followed large changes of a gradient, but not always those of about 10%.", "Where the asymmetry is near 1, Vzz's sign and axis say little."]}, "run_times": {"this_property": ["r²SCAN+rVV10 single point with electric field gradients (72 atoms, 48 k-points): 50 s on 16 vCPUs (Intel Xeon).", "r²SCAN+rVV10 single point (72 atoms, 48 k-points): 23 s on 16 vCPUs (AMD EPYC).", "Together these used 19 vCPU-minutes."]}}